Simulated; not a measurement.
{"formula": "Nb2PtSe7", "space_group": "C2/m", "property": "one free layer's structure and bands, and the energy to peel it off the crystal", "method": {"name": "r²SCAN+rVV10", "program": "dft", "known_error": "In our tests its exfoliation energies lay within the wide scatter of measurements for three crystals and 35% under the one measurement for a fourth, and of gapless layers only graphene has been compared, whose work function it put 0.3 eV too low."}, "notes": ["The layer's values leave out spin–orbit coupling.", "The shortest contact between the crystal's layers is Se–Se.", "The layer was relaxed with about 14 Å of vacuum between its images, keeping its symmetry, and wasn't tested for distortions or unstable vibrations. Its cell is converged to about 0.3% by its stress, with any steps made between relaxations in fixed cells.", "The space group and the ground state are the bulk crystal's, as are the sizes of the errors in the later notes, though their warnings about the method hold for the layer too."], "caution": "Some of these results are doubtful; see the notes after them.", "structure": {"free_layer": {"layer_group_in_its_standard_setting": "p2_1/m11", "cell": {"a": 3.544, "b": 18.824, "gamma": 90.0}, "columns": ["element", "x", "y", "height_Å"], "atoms": [["Pt", 0.75, 0.224, -0.685], ["Pt", 0.25, 0.776, 0.685], ["Nb", 0.25, 0.4209, -1.262], ["Nb", 0.25, 0.0959, -0.168], ["Nb", 0.75, 0.9041, 0.168], ["Nb", 0.75, 0.5791, 1.262], ["Se", 0.75, 0.4703, -2.959], ["Se", 0.75, 0.3358, -2.362], ["Se", 0.25, 0.1732, -2.2], ["Se", 0.75, 0.0179, -1.463], ["Se", 0.25, 0.8554, -1.447], ["Se", 0.25, 0.5644, -0.701], ["Se", 0.75, 0.6995, -0.338], ["Se", 0.25, 0.3005, 0.338], ["Se", 0.75, 0.4356, 0.701], ["Se", 0.75, 0.1446, 1.447], ["Se", 0.25, 0.9821, 1.463], ["Se", 0.75, 0.8268, 2.2], ["Se", 0.25, 0.6642, 2.362], ["Se", 0.25, 0.5297, 2.959]], "relaxed_in": "r²SCAN+rVV10"}, "bulk_crystal": {"cell": {"a": 14.098, "b": 3.55, "c": 18.803, "beta": 109.12}, "sites": [["Pt", "4i", 0.1872, 0, 0.2085], ["Nb", "4i", 0.2706, 0, 0.9083], ["Nb", "4i", 0.35, 0, 0.6015], ["Se", "4i", 0.0235, 0, 0.4189], ["Se", "4i", 0.0654, 0, 0.2938], ["Se", "4i", 0.14, 0, 0.988], ["Se", "4i", 0.2358, 0, 0.6963], ["Se", "4i", 0.2981, 0, 0.4467], ["Se", "4i", 0.3486, 0, 0.1716], ["Se", "4i", 0.4255, 0, 0.8714]], "relaxed_in": "r²SCAN+rVV10", "starting_structure": "a calculated one from the Open Quantum Materials Database"}}, "values": {"exfoliation_energy_meV_per_Å2": 23.7, "exfoliation_energy_meV_per_atom": 79, "layer_band_gap_eV": 0.0, "layer_states_at_fermi_level_per_eV_per_atom": 0.15, "layer_band_overlap_eV": 0.03, "layer_work_function_eV": 5.29, "layer_magnetic_order": "none", "layer_thickness_between_outermost_nuclei_Å": 5.92, "layer_strain_when_freed_percent": {"least": -0.2, "greatest": 0.1}, "layer_spacing_in_the_crystal_Å": 6.66, "shortest_contact_between_layers_Å": 3.33}, "ground_state": {"method": "r²SCAN+rVV10", "program": "dft", "energy_above_hull_meV_per_atom": 18, "magnetic_order": "none"}, "notes_on_the_results": {"notes": ["The layer's bands overlap only slightly, and the method makes gaps too narrow, so the real layer may have one.", "The remaining notes are on the crystal's structure and ground state.", "An estimate puts this formula's other structure higher. It rests on a stored DFT result in the DFT code's r²SCAN+D4, shifted by a fit to the scale of the DFT code's r²SCAN+rVV10. Only the shift depends on a structure that a learned potential relaxed."]}, "run_times": {"this_property": ["r²SCAN+rVV10 single point, 13 runs (20 atoms): from 34 s (48 k-points, cell with vacuum) to 5.7 min (48 k-points, spin-polarised, cell with vacuum) on 16 vCPUs (Intel Xeon), summing to 31 min.", "r²SCAN+rVV10 relaxation in a fixed cell, 4 runs (20 atoms, 48 k-points, cell with vacuum): from 64 s (5 steps) to 3.5 min (6 steps) on 16 vCPUs, summing to 8.5 min.", "r²SCAN+rVV10 single point with band energies, 2 runs (20 atoms, 48 k-points, cell with vacuum): 2.2 min (bands at 69 k-points) and 2.5 min (bands at 97 k-points) on 16 vCPUs (Intel Xeon).", "Together these used 12 vCPU-hours."]}}